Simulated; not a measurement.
{"material": "amorphous Si₉₃Ti₇ oxide", "nominal_atomic_percent": {"O": 66.67, "Si": 31.0, "Ti": 2.33}, "how_its_cells_were_made": "The learned potential PET-MAD-S 1.6 cooled 6 melts of about 100 atoms (starting temperature 4300 to 4500 K) at 95 to 99 K/ps, with its pressure corrected to DFT's, to 45% of their starting temperature, and then to 300 K in a few ps. VASP, in r²SCAN+rVV10 without spin, then relaxed each glass's atoms and volume at 0 K. Springs kept the hot anions from pairing. So fast a quench leaves more disorder than a real glass has, and the composition may really crystallise or unmix.", "cell": "Number 2 of 6. One cell's values scatter about the glass's.", "atoms_in_the_cell": {"O": 68, "Si": 31, "Ti": 3}, "structure": {"method": "A learned potential's quench, last relaxed in r²SCAN+rVV10 by our DFT code.", "cubic_cell_side_angstrom": 11.98, "positions_angstrom": {"O": [[11.6, 1.59, 11.56], [8.08, 5.71, 1.28], [11.4, 3.78, 5.69], [6.02, 0.39, 2.11], [3.38, 10.94, 8.33], [4.04, 3.41, 11.61], [9.41, 7.25, 8.07], [11.89, 7.91, 8.86], [11.71, 1.22, 6.0], [0.77, 3.12, 7.78], [0.17, 5.6, 3.98], [7.58, 9.39, 9.86], [10.04, 11.76, 0.56], [2.89, 10.46, 2.79], [7.95, 7.27, 11.24], [1.1, 10.09, 9.58], [3.84, 5.7, 10.34], [1.61, 0.96, 9.92], [5.15, 9.98, 0.61], [8.54, 2.33, 3.57], [10.84, 3.44, 3.15], [2.0, 8.91, 7.39], [10.61, 0.72, 2.93], [0.56, 11.55, 1.49], [7.8, 9.17, 7.29], [1.25, 11.35, 6.92], [1.81, 6.83, 2.4], [11.19, 7.37, 2.26], [5.69, 5.26, 0.29], [2.42, 7.8, 9.72], [0.91, 3.44, 10.41], [1.56, 0.09, 4.42], [6.9, 7.13, 8.71], [8.06, 11.62, 8.73], [11.44, 10.65, 5.07], [9.95, 9.76, 8.62], [8.55, 3.9, 9.44], [9.62, 5.39, 4.61], [7.7, 6.69, 6.1], [3.27, 10.41, 5.55], [7.3, 4.31, 4.89], [1.35, 8.82, 0.8], [8.91, 4.65, 7.02], [2.09, 1.94, 0.34], [4.09, 2.18, 2.07], [7.47, 3.46, 11.76], [2.77, 10.92, 11.6], [5.9, 4.24, 9.85], [5.49, 8.06, 10.8], [8.82, 8.23, 1.67], [1.73, 6.34, 11.75], [4.16, 0.38, 4.04], [1.51, 5.47, 9.1], [0.51, 8.26, 4.33], [10.66, 10.0, 2.29], [10.2, 2.53, 7.7], [5.94, 2.2, 4.08], [9.89, 8.6, 4.19], [7.15, 11.79, 11.28], [9.59, 2.29, 1.1], [6.91, 1.86, 9.64], [9.22, 1.25, 10.55], [4.54, 0.88, 11.82], [10.98, 4.69, 8.88], [11.06, 8.54, 6.52], [6.75, 3.79, 2.29], [6.34, 7.76, 1.3], [3.74, 7.73, 0.81]], "Si": [[10.1, 8.52, 2.57], [0.54, 4.17, 9.02], [2.56, 10.4, 7.02], [8.35, 10.04, 8.59], [2.16, 7.41, 0.93], [10.99, 4.54, 4.34], [1.35, 8.65, 8.86], [7.02, 4.54, 0.91], [11.23, 9.04, 5.03], [8.37, 5.26, 5.64], [11.56, 2.61, 6.78], [6.95, 7.93, 10.13], [7.91, 7.53, 7.48], [5.15, 8.38, 0.39], [7.16, 3.18, 3.73], [7.82, 7.25, 0.88], [10.59, 8.37, 8.04], [4.85, 4.66, 11.01], [1.07, 1.98, 11.06], [3.69, 2.11, 0.5], [7.22, 3.37, 10.15], [0.46, 11.83, 5.59], [10.08, 1.26, 11.91], [2.35, 6.27, 10.23], [10.97, 11.5, 1.87], [2.97, 11.28, 4.19], [7.83, 0.59, 10.03], [9.65, 3.96, 8.27], [0.45, 7.01, 3.26], [5.05, 1.3, 3.07], [9.9, 2.19, 2.7]], "Ti": [[2.38, 11.31, 9.87], [1.96, 10.47, 1.19], [5.76, 11.68, 0.46]]}}, "density": {"method": "The volume that VASP's r²SCAN+rVV10 gave after the learned potential's quench.", "known_error": "It was 4% from the measured density (root mean square) in 45 oxide glasses and dense films.", "caution": "Some of these results are doubtful; see the notes after them.", "g_per_cm3": 2.03, "notes_on_the_results": {"caution": ["In this cell, 14% of the volume lies over 2.2 Å from any atom, where another cell of this glass has 4%. Such holes can put the density, the conductivity and the dielectric constants far under a dense film's."]}}, "thermal_conductivity": {"method": "Calculated by the harmonic theory of Allen and Feldman, in r²SCAN+rVV10 without spin, by our plane-wave PAW DFT code. That relaxed the cell's atoms again at its volume, to 0.003 eV/Å, and found its force constants by perturbation theory, at 500 eV and Γ. They were interpolated to 4×4×4 wavevectors, with the long-ranged forces of the Born charges. A mode's diffusivity sums its couplings to the others by the heat flux, and we gave that sum's delta function a Gaussian's standard deviation of 1.5 meV, which is four spacings of the lower half of the modes. The modes have Bose–Einstein statistics, and the structure is frozen at every temperature. Anharmonicity, the long free paths of sound waves, any electrons' heat and a film's interfaces are left out.", "known_error": "It usually reads low, and it failed its check on films. For about 55 bulk oxide glasses at room temperature, it gave a median 0.8 of the measured value, and 0.65 to 1.1 for eight in ten. About a quarter of those were measured as diffusivities, which we multiplied by our own heat capacities. For 19 oxide and nitride films the median was 0.8 too, but that range was 0.5 to 1.6, and it predicted the changes between one laboratory's films no better than assuming none. In–Zn and In–Ga–Zn oxides read 0.45 to 0.75, and no oxide of Hf or Zr could be checked. Other temperatures are nearly unchecked, and the cold values can be much lower still, as Si₃N₄'s was at 100 K.", "at_300_k_w_per_m_k": 0.8, "along_x_y_and_z_at_300_k_w_per_m_k": [0.724, 0.809, 0.866], "by_temperature_w_per_m_k": {"100 K": 0.415, "150 K": 0.563, "200 K": 0.666, "250 K": 0.742, "300 K": 0.8, "400 K": 0.88, "500 K": 0.931, "600 K": 0.965}}, "dielectric_response": {"method": "Perturbation theory in r²SCAN+rVV10 by our DFT code, on a shifted 2×2×2 mesh, with the ions' part from the harmonic modes at Γ. One soft mode can dominate that part in a cell.", "known_error": "These weren't themselves checked against measurements. In 356 oxide cells both constants were a median 2% above those of a method in VASP, whose static constant erred by about 25% against measured oxides. That one was 1.6 to 1.8 times too high for five of nine films with much La or Zr, and only 0.4 to 0.6 of the four highest measured constants, those of Nb₂O₅, SrTa₂O₆, LaLuO₃ and a bismuth borate.", "electronic_dielectric_constant": 2.09, "static_dielectric_constant": 3.61, "mean_born_charges_e": {"O": -1.61, "Si": 3.19, "Ti": 3.48}}, "run_times": ["r²SCAN+rVV10 relaxation, perturbation theory with a field and Allen–Feldman sums in our DFT code (102 atoms): 1,109 s on 16 vCPUs (AMD EPYC)."]}